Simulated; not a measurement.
{"title": "On bare monoclinic ZrO₂(-111), AlCl₃ converts the oxide: one Zr atom leaves with Cl ligands, and the rest of the reagent stays", "sort": "conversion", "process": "A model of a step in thermal atomic layer etching. Materials and reagents are varied systematically, so this pair needn't be a known or workable etch.", "surface": "bare monoclinic ZrO₂(-111). The reacting atom is one of the top Zr atoms, chosen for its low coordination. It starts with 6 O as neighbours.", "notation": "Each energy is that of its equation's right side less the left, so it's negative where energy is released. What isn't in square brackets is a gas.", "series": [{"series": "On oxides, AlCl₃ converts the oxide: a metal atom leaves with Cl ligands, and the rest of the reagent stays", "what_changes": "the surface", "here": "bare monoclinic ZrO₂(-111)"}, {"series": "On bare monoclinic ZrO₂(-111), a reagent converts the oxide: one Zr atom leaves with Cl ligands, and the rest of the reagent stays", "what_changes": "the reagent", "here": "AlCl₃"}, {"series": "On bare monoclinic ZrO₂(-111), MCl₃ converts the oxide: one Zr atom leaves with Cl ligands, and the rest of the reagent stays", "what_changes": "the central atom M", "here": "Al"}], "method": {"slab": "The slab was cut from the bulk crystal, with 3 trilayers, of which the lowest is held. Its back is bare and relaxed. For this record DFT relaxed all but the 36 held atoms of the slab's 108 (Zr₃₆O₇₂), in a periodic cell of 11.97 by 12.18 Å at 114° (1.33 nm²) that is 27.5 Å high.", "dft": "Plane-wave PAW DFT in our DFT code, with a cutoff of 570 eV (around which the plane waves fade out), the Γ point alone, Gaussian smearing of 0.02 eV and a dipole correction. Each gas is one molecule in a box, at the same cutoff. Structures were converged on r²SCAN+rVV10's own forces, to 0.03 eV/Å unless a doubt says otherwise, by our optimiser, in which a learned potential only chooses the next point. Each energy is then a single point with a search for lower electronic states, magnetic ones included. The values in HSE06-D3(BJ), rev-vdW-DF2, RPBE and ωB97M-V are such single points on r²SCAN+rVV10's structures, and not those methods' own minima or saddles. RPBE has no dispersion term, so can put a state that dispersion binds, as it does a large adsorbed molecule, far too high. VASP 6.6.1 repeated r²SCAN+rVV10's single points, with its own PAW datasets and a cutoff of 600 eV.", "search": "Each changed surface was searched with the potential PET-MAD-S 1.6, learned from r²SCAN without spin, with D3(BJ) added, in 480 relaxations from random starts, short hot dynamics, ligands placed anew and hops of anions. Only forms in which every ligand is whole and bonded to some metal atom or the new centre, and no other metal atom has moved by over 1.6 Å, were counted. Those counts include a deeper search, from new starts and with more moves of anions, for the surface with 2 Al in place of its Zr atom, and 2 Cl adsorbed. Molecules' shapes and spins were searched with the learned potential OrbMol-v2. DFT relaxed the lowest one or few of each, and its own lowest is given. A lower form may exist."}, "known_errors": ["This sort of step hasn't been checked against measurements on surfaces.", "A search with twice the effort and another seed led DFT to a form of one of the changed surfaces over 0.1 eV lower in 11 of 46 repeated cases (by up to 1.33 eV). Those repeats were made without any deeper search. On halides, slabs with 1.5 to 2.1 times the atoms changed 12 cases' energies by 0.076 eV on average (2.1% of their mean size), and by at most 0.22. VASP, on the same structures and where it found the same total moments, changed 26 cases' energies by 0.035 eV on average (1.3% of their mean size), and by at most 0.18. A finer k-mesh changed 24 cases' energies by 0.007 eV on average (0.2% of their mean size), and by at most 0.08.", "With two or more ligands on the atom, one search alone can miss a far lower form. ", "Molecules and crystals passed our check of the changes between like cases, against measured or tabulated enthalpies, which include the vibrations that these energies lack. r²SCAN+rVV10's mean errors, with their shares of the enthalpies' mean size, were 0.17 eV (5%) for 19 sublimations of halides, 0.10 eV (9%) for 13 gaseous dimers and adducts, 0.31 eV (33%) for 9 gas reactions that each exchange two to four F for Cl (half of it from InF₃ alone) and 0.33 eV (35%) for 4 reactions that form gaseous acetylacetonates. In the first two groups its values mostly lie above the enthalpies. On r²SCAN+rVV10's structures the four shares were 4, 8, 50 and 52% in HSE06-D3(BJ); 11, 10, 39 and 46% in rev-vdW-DF2; 43, 42, 41 and 53% in RPBE; 4, 5, 35 and 24% in ωB97M-V.", "Energies are electronic ones, extrapolated to no smearing, with no zero-point, thermal or entropy terms and no spin–orbit coupling. They hold for this slab and coverage, and the slab's size wasn't varied for this case.", "These are differences between minima. No barrier was calculated, nor any decomposition of the ligands, and each gas is the one written molecule, though some would condense or form larger ones.", "A conversion counts from the free reagent and the bare surface, so it includes the binding of all that stays. The merely adsorbed reagent may lie far lower, so a negative value doesn't show that the oxide is etched."], "values": [{"quantity": "energy of the conversion", "definition": "[the starting surface] + 2 AlCl₃ → [the surface with 2 Al in place of its Zr atom, and 2 Cl adsorbed] + ZrCl₄", "eV": {"r²SCAN+rVV10": -3.34, "HSE06-D3(BJ)": -3.4, "rev-vdW-DF2": -2.92, "RPBE": -1.99, "ωB97M-V": -3.21, "r²SCAN+rVV10 in VASP": -3.36}, "agreement": "The 4 methods with dispersion agree on the sign, and span 0.48 eV, or 14% of r²SCAN+rVV10's value. RPBE, without dispersion, has the same sign as r²SCAN+rVV10."}], "states": {"about": "All of these are r²SCAN+rVV10's, unless a key names another method. An atom's number is its place in the cell, and a bonded neighbour is any atom within about 1.3 times the sum of the covalent radii. A slab's gap and edges are those of the whole thin slab at its k-points, surface states and underside included, so they aren't the material's own. Where a molecule has no bound empty level, its LUMO is a state of its box. The dipole is the whole cell's, and is positive where its positive end is on top. Numbers differ from state to state. Positions are those of the reacting atom, its ligands and their bonded neighbours, or of the atoms around a vacancy, with the vacuum along +z.", "each": [{"state": "the starting surface", "formula": "Zr₃₆O₇₂", "bonded_neighbours_Å": {"Zr99": "O106 1.98, O75 2.00, O96 2.13, O78 2.26, O105 2.27, O102 2.28"}, "bonds_that_tie_it_to_the_surface_Å": {"Zr99": [1.98, 2.0, 2.13, 2.26, 2.27, 2.28]}, "bader_charges_e": {"Zr99": 2.65}, "gap_eV": {"r²SCAN+rVV10": 4.17, "HSE06-D3(BJ)": 5.26}, "band_edges_from_the_vacuum_eV": {"r²SCAN+rVV10": {"highest_filled": -6.88, "lowest_empty": -2.71}, "HSE06-D3(BJ)": {"highest_filled": -7.57, "lowest_empty": -2.31}}, "dipole_e_Å": 0.0, "positions_Å": "O75 -0.26 2.79 12.31; O78 -3.07 3.64 12.66; O96 0.11 5.24 13.88; Zr99 -1.19 3.55 13.91; O102 -2.42 1.66 14.27; O105 -2.34 5.45 14.36; O106 0.34 2.67 14.81"}, {"state": "AlCl₃", "formula": "AlCl₃", "bonded_neighbours_Å": {"Al1": "Cl3 2.07, Cl2 2.07, Cl4 2.07"}, "bader_charges_e": {"Al1": 2.44, "Cl4": -0.81}}, {"state": "the surface with 2 Al in place of its Zr atom, and 2 Cl adsorbed", "formula": "Al₂Zr₃₅O₇₂Cl₂", "other_starts_relaxed_by_dft_lie_higher_by_eV": [0.0, 0.1, 0.27, 0.39], "bonded_neighbours_Å": {"Al108": "O105 1.72, O96 1.79, O104 1.83, Cl110 2.10", "Al109": "O105 1.72, O75 1.75, O101 1.76, O78 1.81"}, "bonds_that_tie_it_to_the_surface_Å": {"Al108": [1.72, 1.79, 1.83], "Al109": [1.72, 1.75, 1.76, 1.81]}, "ligands'_bonds_to_metal_atoms_Å": ["Cl: Cl110–Al108 2.10", "Cl: Cl111–Zr84 2.88, Cl111–Zr89 2.56"], "bader_charges_e": {"Al108": 2.55, "Al109": 2.57, "Cl110": -0.84, "Cl111": -0.69, "sum over the ligands": -1.53}, "gap_eV": {"r²SCAN+rVV10": 3.99, "HSE06-D3(BJ)": 5.01}, "band_edges_from_the_vacuum_eV": {"r²SCAN+rVV10": {"highest_filled": -7.75, "lowest_empty": -3.75}, "HSE06-D3(BJ)": {"highest_filled": -8.38, "lowest_empty": -3.37}}, "dipole_e_Å": -0.74, "positions_Å": "O75 -0.28 2.46 12.30; O78 -2.89 3.60 12.72; Zr84 -4.09 5.53 13.52; Zr89 -4.33 2.13 13.49; O96 0.48 6.01 14.62; O101 -2.33 1.46 14.12; O104 -2.05 5.72 14.46; O105 -0.31 3.40 14.70; Al108 -0.71 4.92 15.39; Al109 -1.45 2.87 13.54; Cl110 -0.81 5.17 17.48; Cl111 -3.94 3.53 15.59"}, {"state": "ZrCl₄", "formula": "ZrCl₄", "bonded_neighbours_Å": {"Zr1": "Cl5 2.32, Cl2 2.32, Cl4 2.32, Cl3 2.32"}, "bader_charges_e": {"Zr1": 2.35, "Cl2": -0.59, "Cl3": -0.59, "Cl4": -0.59, "Cl5": -0.59}, "homo_lumo_gap_eV": {"r²SCAN+rVV10": 5.3, "HSE06-D3(BJ)": 6.2}, "positions_Å": "Zr1 7.98 7.99 7.93; Cl2 9.73 6.72 7.08; Cl3 6.27 6.58 8.64; Cl4 8.74 9.26 9.72; Cl5 7.17 9.41 6.27"}]}, "run_times": ["r²SCAN+rVV10 relaxation in our DFT code, with the learned potential PET-MAD choosing the steps, 6 runs (108 to 111 atoms): 32 to 148 s each on 16 vCPUs (AMD EPYC).", "r²SCAN+rVV10 single point in our DFT code, with a search for lower electronic states, 6 runs (108 to 111 atoms): 66 to 106 s each on 16 vCPUs (AMD EPYC).", "search for low forms with the learned potential PET-MAD and D3(BJ), 3 runs (111 atoms): 1,363 to 3,283 s each on 16 vCPUs (AMD EPYC, Intel Xeon).", "search for low forms with the learned potential PET-MAD and D3(BJ), 2 runs (108 to 111 atoms): 1,792 to 2,085 s each on 32 vCPUs (AMD EPYC, Intel Xeon).", "rev-vdW-DF2 single point in our DFT code, with a search for lower electronic states, 2 runs (108 to 111 atoms): 32 to 43 s each on 16 vCPUs (AMD EPYC).", "RPBE single point in our DFT code, with a search for lower electronic states, 2 runs (108 to 111 atoms): 24 to 30 s each on 16 vCPUs (AMD EPYC).", "HSE06-D3(BJ) single point in our DFT code, with a search for lower electronic states, 2 runs (108 to 111 atoms): 20 to 23 s each on one H200.", "ωB97M-V single point in our DFT code, with a search for lower electronic states, 2 runs (108 to 111 atoms): 36 to 43 s each on one H200.", "search for a molecule's low forms with the learned potential OrbMol-v2, 2 runs (4 to 5 atoms): 10 to 11 s each on 8 vCPUs (AMD EPYC, Intel Xeon).", "r²SCAN+rVV10 relaxation of a molecule in our DFT code, with the learned potential OrbMol-v2 choosing the steps, 2 runs (4 to 5 atoms): 15 to 17 s each on 16 vCPUs (AMD EPYC).", "r²SCAN+rVV10 single point of a molecule in our DFT code, with a search for lower electronic states, 2 runs (4 to 5 atoms): 30 to 36 s each on 8 vCPUs (AMD EPYC).", "rev-vdW-DF2 single point of a molecule in our DFT code, with a search for lower electronic states, 2 runs (4 to 5 atoms): 20 to 22 s each on 8 vCPUs (AMD EPYC).", "RPBE single point of a molecule in our DFT code, with a search for lower electronic states, 2 runs (4 to 5 atoms): 10 s each on 8 vCPUs (AMD EPYC).", "HSE06-D3(BJ) single point of a molecule in our DFT code, with a search for lower electronic states (4 atoms): 23 s on 8 vCPUs (AMD EPYC).", "ωB97M-V single point of a molecule in our DFT code, with a search for lower electronic states (4 atoms): 54 s on 8 vCPUs (AMD EPYC).", "HSE06-D3(BJ) single point of a molecule in our DFT code, with a search for lower electronic states (5 atoms): 12 s on one H200.", "ωB97M-V single point of a molecule in our DFT code, with a search for lower electronic states (5 atoms): 21 s on one H100."]}